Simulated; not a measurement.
{"formula": "GeRuTe", "space_group": "P2_1/c", "property": "orbital make-up of the electronic states", "method": {"name": "r²SCAN, with Löwdin's projections of the states", "program": "our DFT code", "known_error": "In our tests on 61 crystals, our DFT code and VASP agreed within 0.05 eV on a centre and 1 point on a share nine times in ten, but another choice of orbitals often changes a share by 10 to 60% of itself, and typically moves a centre by 0.1 eV, or by 0.3 for an early metal's d and 0.7 for a metal's p."}, "notes": ["Our DFT code projects the states on free atoms' orbitals, made orthogonal by Löwdin's method, and our own script averages over energy, so counts and shares are approximate.", "A shell's centre is the mean energy of the middle 80% of its filled states, over all its element's atoms, and its marks are the means around their 10% and 90% points. Its count includes its share of the bonds, so a formally empty shell has one too.", "Energies are from the valence-band top, and states are counted down to −12 eV, or −17 for Ge 4s, Ge 4p, Te 5s and Te 5p. A shell may have gaps between its marks, so its centre is a mean and needn't be a level. Weight in a distant band can pull a mark far out, and the centre too.", "The shares of the highest filled and the lowest empty state are means over any states that are degenerate with them. Those within 0.3 eV can differ, since a flatter band nearby can outweigh that state.", "The rest of the states lies in shells that aren't named, such as most elements' outer s, or in no orbital, as between the atoms. Most metals' empty p shells aren't projected on, so their neighbours' counts and shares take in part of that weight.", "These states are calculated without spin–orbit coupling, which would split Te 5p."], "caution": "The crystal's structure or ground state is in some doubt; see the notes after the results.", "values": {"filled_shells": {"Ge 4s": {"electrons_per_atom": 1.5, "centre_eV": -7.92, "lower_mark_eV": -10.0, "upper_mark_eV": -3.2}, "Ge 4p": {"electrons_per_atom": 2.6, "centre_eV": -2.86, "lower_mark_eV": -7.7, "upper_mark_eV": -0.6}, "Ru 4d": {"electrons_per_atom": 7.5, "centre_eV": -2.12, "lower_mark_eV": -4.9, "upper_mark_eV": -0.6}, "Te 5s": {"electrons_per_atom": 1.7, "centre_eV": -11.69, "lower_mark_eV": -12.9, "upper_mark_eV": -6.3}, "Te 5p": {"electrons_per_atom": 3.9, "centre_eV": -3.56, "lower_mark_eV": -6.7, "upper_mark_eV": -0.7}}, "shares_within_0.3_eV_of_the_valence_band_top_percent": {"Ru 4d": 36, "Te 5p": 31, "Ge 4p": 26, "Ge 4s": 2, "the rest": 3}, "shares_within_0.3_eV_of_the_conduction_band_bottom_percent": {"Ru 4d": 65, "Te 5p": 23, "Ge 4p": 9, "Ge 4s": 2, "Te 5s": 1, "the rest": 1}, "shares_of_the_highest_filled_state_percent": {"Ge 4p": 36, "Te 5p": 35, "Ru 4d": 22, "Ge 4s": 1, "the rest": 5}, "shares_of_the_lowest_empty_state_percent": {"Ru 4d": 67, "Te 5p": 20, "Ge 4p": 10, "Ge 4s": 1, "the rest": 1}}, "structure": {"cell": {"a": 6.218, "b": 6.501, "c": 6.538, "beta": 118.25}, "sites": [["Ge", "4e", 0.148, 0.1611, 0.2948], ["Ru", "4e", 0.2465, 0.0013, 0.9922], ["Te", "4e", 0.3361, 0.6213, 0.1601]], "relaxed_in": "r²SCAN", "starting_structure": "a calculated one from the Alexandria database"}, "ground_state": {"method": "r²SCAN", "program": "our DFT code", "energy_above_hull_meV_per_atom": 71, "magnetic_order": "none"}, "notes_on_the_results": {"notes": ["The remaining notes are on the crystal's structure and ground state.", "In r²SCAN, a gap as narrow as this crystal's is often half the real one, or less."]}, "run_times": {"this_property": ["Our DFT code, r²SCAN single point with density of states (12 atoms, 150 k-points, 900-point k-mesh for the density of states): 38 s on 16 vCPUs (AMD EPYC)."]}}